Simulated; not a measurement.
{"material": "amorphous Zr₀.₉Al₀.₁O₁.₉₅ on monolayer WSe₂", "family": "amorphous insulators on monolayer channels", "design": {"channel": "WSe2", "host": "Zr", "guest": "Al", "share": 0.1, "nitrogen": 0}, "what": "one periodic stack of amorphous Zr₀.₉Al₀.₁O₁.₉₅ and monolayer WSe₂, with two interfaces", "formula": "Al4W12Zr36H8O82Se24", "method": "A stack is periodic, with one perfect trigonal prismatic sheet of 12 formula units between the two faces of a film of the insulator. The film was melted and quenched alone by the learned potential PET-MAD, with every mass set to 25 u, and four hydrogens on each face, which extra anions balance (two H₂O in an oxide). Restraints kept it within 21 Å, the anions apart, and each hydrogen on an anion near its face. That potential, with D3's dispersion, laid the sheet on the film and set the stack's height. Then r²SCAN+rVV10 relaxed its atoms for up to about eight steps at Γ, and r²SCAN at one other k-point lined up the sheet and the film's middle by the potentials at their atoms. The insulator's edges are medians over 6 cells of the glass alone, which PET-MAD quenched and r²SCAN relaxed. They are from PBE0 with 1/ε∞ of exact exchange, in one snapshot of PET-MAD's zero-point and 300 K vibrations. The sheet is cut from the 2H crystal, as r²SCAN+rVV10 relaxes that. Its edges are the free sheet's in HSE06, each moved as spin–orbit coupling moves r²SCAN's. The code is our DFT code, but for the crystal, the spin–orbit shifts and the glass's ε∞, which are VASP's.", "check_against_measurements": {"summary": "This method failed its check, against 20 barriers for holes by photoemission on MoS₂ and WS₂ of one or more layers. A change of insulator was 1.31 eV off (root mean square), where 0.5 was allowed and predicting no change gives 1.28. The values were 1.0 eV off, and the worst, one each of TiO₂ and ZnO, 2.5 eV. Three changes of channel on silica were 0.95 eV off, against 0.57. Six conduction edges by internal photoemission were from 0.4 eV too low to 1.4 eV too high. These figures are from before hydrogen was tethered to the anions in the melt. The channel's gap, which the barrier for electrons subtracts, is unchecked, as are the density, the permittivity and the bonds.", "properties": {}}, "caveats": ["The barriers rest on the dipoles of the film's faces, which the potential and the assumed amount of hydrogen set, and the standard errors leave that out. The potential feels no long-range field, and nothing keeps a film unpolarised. So a stack's barriers are for the film's middle, between faces whose own can differ by 2 eV. An insulator that is grown on a sheet may meet it quite differently, and its screening of the sheet's gap isn't included.", "A stack has a gap if r²SCAN gives it over 0.3 eV at its one k-point. The others are averaged in, and the mean is unsound if they are the majority.", "By our own rule, a cell is partly crystallised if its cations' strongest Bragg peak is over half a perfect crystal's. Glassy ones have 0.15 to 0.4 of it, and some lie between.", "The hybrid's gaps of these glasses can miss those of real films by about 2 eV either way. Silica's is 9.9 eV against a measured 8.9 (Afanas'ev and Stesmans, 2000).", "The quick quench leaves defects in some films, such as molecules of water, or silicon with under four anions."], "this_stack": {"electron_barrier_ev": 1.347, "hole_barrier_ev": 2.536, "r2scan_gap_at_one_k_point_ev": 2.291}, "mean_of_all_stacks": {"electron_barrier_ev": 1.138, "hole_barrier_ev": 2.744, "percent_with_a_gap": 100.0}, "partly_crystallised": false, "strongest_bragg_peak_of_the_cations": 0.417, "closest_pair_across_without_hydrogen": {"atoms": "Se–O", "angstrom": 3.03}, "hydrogens_on_no_anion": 0, "oxygens_with_two_or_more_hydrogens": 1, "quench_ps": 13.8, "structure_from_learned_potential": {"lattice_angstrom": [[11.424, 0.0, 0.0], [-5.712, 9.894, 0.0], [0.0, 0.0, 23.937]], "sites_fractional": [["W", 0.1694, 0.6842, 0.0645], ["Se", 0.8354, 0.3486, 0.9959], ["Se", 0.8355, 0.3505, 0.1329], ["W", 0.3354, 0.0156, 0.0656], ["Se", 0.0028, 0.6839, 0.9952], ["Se", 0.0034, 0.683, 0.1345], ["W", 0.1676, 0.1813, 0.0673], ["Se", 0.8363, 0.8488, 0.9964], ["Se", 0.8353, 0.8483, 0.1354], ["W", 0.3358, 0.5144, 0.0658], ["Se", 0.0025, 0.1811, 0.9965], ["Se", 0.9999, 0.1818, 0.1357], ["W", 0.5019, 0.8483, 0.0645], ["Se", 0.1698, 0.5151, 0.9958], ["Se", 0.1699, 0.5177, 0.1334], ["W", 0.5013, 0.3482, 0.0664], ["Se", 0.1688, 0.0166, 0.9967], ["Se", 0.1692, 0.0147, 0.136], ["W", 0.6695, 0.6822, 0.0657], ["Se", 0.3325, 0.3459, 0.9981], ["Se", 0.3357, 0.349, 0.1363], ["W", 0.8352, 0.0146, 0.0657], ["Se", 0.5018, 0.6799, 0.996], ["Se", 0.5025, 0.6821, 0.1344], ["W", 0.6677, 0.181, 0.065], ["Se", 0.3364, 0.8505, 0.9951], ["Se", 0.3364, 0.849, 0.1341], ["W", 0.8367, 0.5179, 0.065], ["Se", 0.5016, 0.1826, 0.9962], ["Se", 0.5028, 0.1818, 0.1354], ["W", 0.0029, 0.8493, 0.0658], ["Se", 0.6682, 0.5148, 0.9966], ["Se", 0.6699, 0.5162, 0.1351], ["W", 0.0025, 0.3484, 0.065], ["Se", 0.6695, 0.0154, 0.9956], ["Se", 0.6673, 0.0137, 0.1341], ["O", 0.3312, 0.3049, 0.6625], ["O", 0.0706, 0.1298, 0.2781], ["O", 0.7952, 0.6989, 0.5881], ["O", 0.7992, 0.3536, 0.6582], ["O", 0.9893, 0.8276, 0.364], ["Zr", 0.2001, 0.2083, 0.4803], ["Zr", 0.6592, 0.1921, 0.3167], ["Al", 0.586, 0.6776, 0.4291], ["O", 0.3476, 0.1943, 0.5254], ["Zr", 0.4508, 0.2511, 0.8221], ["O", 0.5839, 0.3512, 0.4716], ["Zr", 0.974, 0.8852, 0.5859], ["O", 0.0865, 0.4995, 0.5515], ["O", 0.5692, 0.192, 0.3946], ["O", 0.8642, 0.6036, 0.7334], ["Zr", 0.2865, 0.4487, 0.7607], ["O", 0.0178, 0.2151, 0.4893], ["O", 0.6616, 0.8376, 0.8821], ["Zr", 0.5392, 0.0496, 0.7733], ["O", 0.9595, 0.701, 0.4633], ["O", 0.6326, 0.9185, 0.538], ["O", 0.2523, 0.1718, 0.8257], ["O", 0.0312, 0.604, 0.361], ["Zr", 0.7111, 0.8317, 0.3254], ["O", 0.1021, 0.8032, 0.5649], ["O", 0.3375, 0.6262, 0.5809], ["O", 0.2479, 0.3638, 0.5461], ["O", 0.8359, 0.3784, 0.4623], ["Zr", 0.8292, 0.5759, 0.6472], ["O", 0.0884, 0.3108, 0.3604], ["O", 0.8434, 0.2673, 0.3554], ["O", 0.5638, 0.8158, 0.2623], ["O", 0.5149, 0.248, 0.6326], ["O", 0.1814, 0.0384, 0.6122], ["Zr", 0.7774, 0.5267, 0.4784], ["Zr", 0.1293, 0.1563, 0.6595], ["O", 0.8044, 0.0248, 0.3165], ["O", 0.3729, 0.8999, 0.567], ["O", 0.0197, 0.5806, 0.6394], ["Zr", 0.2113, 0.7211, 0.7461], ["Zr", 0.4115, 0.7946, 0.3189], ["Zr", 0.6784, 0.5402, 0.7684], ["O", 0.38, 0.5755, 0.6952], ["Zr", 0.9765, 0.3853, 0.6161], ["O", 0.7071, 0.0612, 0.7994], ["O", 0.2958, 0.8028, 0.382], ["O", 0.5024, 0.5248, 0.3873], ["O", 0.1091, 0.8012, 0.7789], ["O", 0.0717, 0.0762, 0.41], ["Zr", 0.1862, 0.1206, 0.3387], ["O", 0.7593, 0.8111, 0.4071], ["O", 0.5785, 0.0183, 0.6813], ["O", 0.4601, 0.3905, 0.8904], ["O", 0.9484, 0.9871, 0.8023], ["O", 0.4786, 0.0989, 0.8415], ["O", 0.7359, 0.5107, 0.3888], ["O", 0.0879, 0.0038, 0.5106], ["Zr", 0.1377, 0.706, 0.435], ["O", 0.6664, 0.6226, 0.4816], ["Al", 0.4826, 0.3189, 0.695], ["Zr", 0.6418, 0.7239, 0.5528], ["O", 0.8235, 0.2002, 0.5849], ["O", 0.8382, 0.8829, 0.5187], ["O", 0.6376, 0.4809, 0.6832], ["O", 0.9565, 0.0529, 0.6075], ["Zr", 0.957, 0.31, 0.4292], ["Zr", 0.6496, 0.1783, 0.6293], ["O", 0.9305, 0.5897, 0.2626], ["O", 0.7821, 0.1281, 0.4615], ["O", 0.775, 0.1923, 0.2479], ["Zr", 0.1975, 0.7001, 0.5899], ["O", 0.7428, 0.4623, 0.5618], ["Zr", 0.6466, 0.1901, 0.4718], ["Zr", 0.2589, 0.5258, 0.5014], ["Zr", 0.8662, 0.644, 0.3316], ["O", 0.6164, 0.8132, 0.7452], ["Zr", 0.533, 0.3441, 0.5576], ["Al", 0.4594, 0.8545, 0.5101], ["O", 0.1833, 0.5485, 0.7727], ["O", 0.5972, 0.3209, 0.3051], ["O", 0.4559, 0.4045, 0.7601], ["O", 0.2771, 0.3986, 0.4423], ["Zr", 0.7426, 0.9077, 0.8078], ["Zr", 0.8367, 0.0634, 0.5331], ["O", 0.5028, 0.0005, 0.3239], ["O", 0.7594, 0.7093, 0.2898], ["O", 0.601, 0.7671, 0.6281], ["O", 0.952, 0.7953, 0.6653], ["Zr", 0.3391, 0.4698, 0.62], ["O", 0.2862, 0.7542, 0.6675], ["Zr", 0.266, 0.9916, 0.5434], ["O", 0.5817, 0.1751, 0.549], ["O", 0.3585, 0.5105, 0.8406], ["Zr", 0.0898, 0.5849, 0.2867], ["O", 0.3376, 0.1851, 0.4105], ["O", 0.5121, 0.5078, 0.578], ["Zr", 0.2988, 0.4517, 0.3606], ["O", 0.4877, 0.987, 0.4612], ["Zr", 0.9581, 0.8831, 0.4399], ["O", 0.4004, 0.8508, 0.7659], ["O", 0.1342, 0.26, 0.7465], ["O", 0.1189, 0.347, 0.644], ["O", 0.3397, 0.3212, 0.3249], ["O", 0.2426, 0.7796, 0.2673], ["O", 0.0432, 0.3962, 0.2506], ["O", 0.22, 0.9167, 0.4558], ["O", 0.6544, 0.4165, 0.8266], ["Zr", 0.5266, 0.3569, 0.3782], ["Zr", 0.3713, 0.0121, 0.3957], ["Al", 0.1118, 0.1176, 0.7844], ["O", 0.1033, 0.0275, 0.7215], ["O", 0.2706, 0.7207, 0.4969], ["O", 0.5001, 0.2032, 0.7418], ["Zr", 0.9621, 0.821, 0.7491], ["O", 0.4812, 0.6937, 0.4843], ["Zr", 0.5002, 0.8008, 0.6841], ["O", 0.5283, 0.7549, 0.3697], ["O", 0.7756, 0.7347, 0.7926], ["O", 0.2634, 0.006, 0.3249], ["O", 0.2764, 0.5861, 0.3126], ["Zr", 0.9532, 0.2054, 0.2959], ["O", 0.1204, 0.5075, 0.4399], ["H", 0.7984, 0.2597, 0.2189], ["H", 0.0783, 0.4019, 0.2131], ["H", 0.2341, 0.8586, 0.2775], ["H", 0.5977, 0.8755, 0.2305], ["H", 0.6515, 0.7542, 0.8959], ["H", 0.5568, 0.4521, 0.8906], ["H", 0.4159, 0.443, 0.8746], ["H", 0.3281, 0.5649, 0.8592]]}, "structure_after_r2scan": {"lattice_angstrom": [[11.424, 0.0, 0.0], [-5.712, 9.894, 0.0], [0.0, 0.0, 23.937]], "sites_fractional": [["W", 0.1471, 0.716, 0.0651], ["Se", 0.8141, 0.3809, 0.9961], ["Se", 0.8132, 0.381, 0.135], ["W", 0.3144, 0.0478, 0.0651], ["Se", 0.9801, 0.7149, 0.9955], ["Se", 0.9813, 0.7156, 0.1357], ["W", 0.1477, 0.2136, 0.0661], ["Se", 0.815, 0.8809, 0.9961], ["Se", 0.814, 0.8807, 0.1359], ["W", 0.3134, 0.5463, 0.0659], ["Se", 0.9807, 0.2138, 0.9962], ["Se", 0.9801, 0.2118, 0.1351], ["W", 0.4796, 0.8799, 0.0643], ["Se", 0.1469, 0.5473, 0.996], ["Se", 0.1483, 0.5509, 0.1348], ["W", 0.4807, 0.3808, 0.066], ["Se", 0.1472, 0.0478, 0.9956], ["Se", 0.1486, 0.0473, 0.1358], ["W", 0.6479, 0.7144, 0.0658], ["Se", 0.313, 0.3799, 0.9966], ["Se", 0.314, 0.3804, 0.1361], ["W", 0.8128, 0.0462, 0.0655], ["Se", 0.4795, 0.7117, 0.9957], ["Se", 0.4798, 0.7138, 0.1347], ["W", 0.6469, 0.2129, 0.0655], ["Se", 0.3134, 0.8813, 0.9946], ["Se", 0.3148, 0.8819, 0.1346], ["W", 0.8149, 0.5487, 0.066], ["Se", 0.4815, 0.2147, 0.9959], ["Se", 0.4806, 0.2136, 0.1355], ["W", 0.9813, 0.8814, 0.0659], ["Se", 0.6481, 0.5479, 0.9965], ["Se", 0.6477, 0.548, 0.1359], ["W", 0.9805, 0.3806, 0.0659], ["Se", 0.6473, 0.047, 0.9949], ["Se", 0.6444, 0.0439, 0.1346], ["O", 0.3393, 0.2974, 0.662], ["O", 0.065, 0.1102, 0.2808], ["O", 0.804, 0.6886, 0.5864], ["O", 0.8047, 0.3427, 0.6576], ["O", 0.9955, 0.8234, 0.3637], ["Zr", 0.2078, 0.2007, 0.4804], ["Zr", 0.6689, 0.1805, 0.3173], ["Al", 0.5934, 0.6686, 0.4281], ["O", 0.355, 0.1865, 0.5254], ["Zr", 0.4554, 0.241, 0.8224], ["O", 0.5918, 0.3427, 0.4714], ["Zr", 0.9828, 0.876, 0.5856], ["O", 0.0969, 0.492, 0.5522], ["O", 0.5772, 0.1823, 0.3948], ["O", 0.87, 0.5943, 0.7333], ["Zr", 0.2927, 0.4379, 0.7606], ["O", 0.0245, 0.2057, 0.4904], ["O", 0.6566, 0.8229, 0.8812], ["Zr", 0.5443, 0.0396, 0.7729], ["O", 0.967, 0.6932, 0.463], ["O", 0.6396, 0.9083, 0.5373], ["O", 0.2569, 0.1641, 0.8245], ["O", 0.0408, 0.6009, 0.3607], ["Zr", 0.7243, 0.8329, 0.3265], ["O", 0.1118, 0.7962, 0.565], ["O", 0.3486, 0.6198, 0.5804], ["O", 0.2571, 0.3563, 0.5452], ["O", 0.8433, 0.3701, 0.4638], ["Zr", 0.8358, 0.5664, 0.6472], ["O", 0.0956, 0.3027, 0.3603], ["O", 0.854, 0.2668, 0.3562], ["O", 0.5753, 0.8107, 0.263], ["O", 0.5221, 0.239, 0.6326], ["O", 0.1901, 0.0307, 0.6122], ["Zr", 0.7851, 0.5187, 0.4783], ["Zr", 0.1363, 0.1475, 0.659], ["O", 0.7979, 0.0274, 0.3175], ["O", 0.3809, 0.8901, 0.5676], ["O", 0.0252, 0.571, 0.6388], ["Zr", 0.2164, 0.7099, 0.7459], ["Zr", 0.4214, 0.7863, 0.3189], ["Zr", 0.6852, 0.5314, 0.7687], ["O", 0.3866, 0.5658, 0.6951], ["Zr", 0.983, 0.3759, 0.6158], ["O", 0.7119, 0.0501, 0.7979], ["O", 0.3057, 0.7935, 0.3825], ["O", 0.5083, 0.5136, 0.3872], ["O", 0.1151, 0.7921, 0.7778], ["O", 0.0779, 0.0687, 0.4105], ["Zr", 0.1899, 0.1067, 0.3389], ["O", 0.7673, 0.8065, 0.408], ["O", 0.5836, 0.0078, 0.681], ["O", 0.4597, 0.3754, 0.8919], ["O", 0.9527, 0.9777, 0.8021], ["O", 0.4838, 0.0896, 0.8412], ["O", 0.7444, 0.5037, 0.3885], ["O", 0.0978, 0.9963, 0.5106], ["Zr", 0.1463, 0.6979, 0.435], ["O", 0.6741, 0.6145, 0.4808], ["Al", 0.4895, 0.3104, 0.6948], ["Zr", 0.6495, 0.7146, 0.5527], ["O", 0.8298, 0.1908, 0.5843], ["O", 0.8479, 0.8753, 0.5188], ["O", 0.6437, 0.4718, 0.683], ["O", 0.9638, 0.0434, 0.6077], ["Zr", 0.9639, 0.3024, 0.4298], ["Zr", 0.6546, 0.1669, 0.6286], ["O", 0.9421, 0.5851, 0.2623], ["O", 0.789, 0.1196, 0.461], ["O", 0.7875, 0.1971, 0.2468], ["Zr", 0.2058, 0.6915, 0.5899], ["O", 0.7484, 0.4511, 0.5617], ["Zr", 0.6536, 0.1817, 0.4719], ["Zr", 0.2683, 0.5185, 0.5006], ["Zr", 0.8747, 0.6378, 0.3308], ["O", 0.6212, 0.8015, 0.7454], ["Zr", 0.5395, 0.3352, 0.5578], ["Al", 0.4668, 0.8458, 0.51], ["O", 0.1906, 0.5379, 0.7723], ["O", 0.6069, 0.31, 0.306], ["O", 0.4626, 0.3955, 0.7599], ["O", 0.2816, 0.3888, 0.441], ["Zr", 0.7456, 0.8953, 0.8088], ["Zr", 0.8452, 0.0549, 0.5326], ["O", 0.5085, 0.991, 0.3248], ["O", 0.7679, 0.7059, 0.2915], ["O", 0.6104, 0.7582, 0.6282], ["O", 0.9564, 0.7855, 0.6649], ["Zr", 0.3465, 0.4623, 0.6197], ["O", 0.2925, 0.7418, 0.6673], ["Zr", 0.2761, 0.9845, 0.5433], ["O", 0.5844, 0.1638, 0.5487], ["O", 0.3581, 0.4954, 0.8416], ["Zr", 0.1014, 0.5804, 0.2863], ["O", 0.3445, 0.1741, 0.4106], ["O", 0.519, 0.4996, 0.5773], ["Zr", 0.3067, 0.44, 0.359], ["O", 0.4947, 0.9792, 0.4618], ["Zr", 0.9659, 0.8754, 0.4405], ["O", 0.4053, 0.8408, 0.7654], ["O", 0.1394, 0.2508, 0.7453], ["O", 0.1268, 0.3384, 0.6427], ["O", 0.3446, 0.3067, 0.3243], ["O", 0.2547, 0.7737, 0.2668], ["O", 0.0576, 0.3917, 0.2519], ["O", 0.2276, 0.9072, 0.4558], ["O", 0.6569, 0.4072, 0.8275], ["Zr", 0.5354, 0.347, 0.378], ["Zr", 0.379, 0.0029, 0.3953], ["Al", 0.1152, 0.1086, 0.784], ["O", 0.1082, 0.0183, 0.7212], ["O", 0.2799, 0.7128, 0.4969], ["O", 0.5052, 0.194, 0.7418], ["Zr", 0.968, 0.813, 0.7489], ["O", 0.4875, 0.6838, 0.4831], ["Zr", 0.5071, 0.7903, 0.684], ["O", 0.54, 0.7475, 0.3692], ["O", 0.7814, 0.7257, 0.7923], ["O", 0.269, 0.9941, 0.3253], ["O", 0.285, 0.5784, 0.314], ["Zr", 0.9605, 0.2006, 0.2963], ["O", 0.1261, 0.4995, 0.441], ["H", 0.8051, 0.2677, 0.2201], ["H", 0.0405, 0.3831, 0.2122], ["H", 0.247, 0.8534, 0.277], ["H", 0.6107, 0.8742, 0.2325], ["H", 0.601, 0.732, 0.8942], ["H", 0.5564, 0.4385, 0.8919], ["H", 0.4145, 0.4269, 0.8762], ["H", 0.3203, 0.5434, 0.8604]]}, "definitions": "The barrier for holes is the channel's valence edge less the insulator's, and that for electrons is the insulator's conduction edge less the channel's. By our own rule, the glass's valence edge passes over one filled level for every 20 anions, which in oxides usually puts it 0.2 to 0.7 eV under the highest, and with nitrogen can put it further. Its conduction edge passes over up to as many empty levels that are spread over fewer than ten atoms.", "run_times": ["r²SCAN and HSE06 on the channel in our DFT code, 2 runs (3 to 12 atoms): 24 to 45 s each on 16 vCPUs (AMD EPYC, Intel Xeon).", "melt, quench and vibrations of the glass with PET-MAD, 6 runs (103 atoms): 2,084 to 2,220 s each on 4 vCPUs (AMD EPYC).", "r²SCAN relaxation of the glass in our DFT code, 6 runs (103 atoms): 127 to 911 s each on 16 vCPUs (AMD EPYC, Intel Xeon).", "levels of the glass in our DFT code, once with HSE06 and twice with dielectric-dependent PBE0, 6 runs (103 atoms): 203 to 425 s each on 16 vCPUs (AMD EPYC, Intel Xeon).", "melt and quench of the film with PET-MAD, 16 runs (130 atoms): 946 to 2,653 s each on 4 vCPUs (AMD EPYC, Intel Xeon).", "relaxation of the sheet on the film with PET-MAD and D3, 16 runs (166 atoms): 270 to 628 s each on 4 vCPUs (AMD EPYC, Intel Xeon).", "r²SCAN+rVV10 relaxation of the stack in our DFT code, 16 runs (166 atoms): 73 to 210 s each on 16 vCPUs (AMD EPYC, Intel Xeon)."]}